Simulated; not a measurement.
{"formula": "Ni3Si", "space_group": "I4/mmm", "property": "electric field gradients and quadrupole couplings", "method": {"name": "r²SCAN", "program": "our DFT code", "known_error": "In our tests on 74 crystals, 83 quadrupole couplings of various elements lay typically 10% from the measured ones, and within 25% four times in five, though small ones can be far off."}, "notes": ["The gradients are for atoms at rest. Vzz is the tensor's principal value of largest size. A coupling is the size of eQVzz/h, for the isotope's tabulated quadrupole moment Q (Stone, IAEA, INDC(NDS)-0833, 2021). A site's number counts its element's sites in the structure's order."], "caution": "Some of these results are doubtful; see the notes after them.", "structure": {"cell": {"a": 3.545, "c": 6.647}, "sites": [["Ni", "2a", 0, 0, 0], ["Ni", "4d", 0, 0.5, 0.25], ["Si", "2b", 0, 0, 0.5]], "relaxed_in": "r²SCAN", "starting_structure": "a calculated one from the Alexandria database"}, "values": {"sites": {"Ni1": {"Vzz_1e21_V_per_m2": -3.96, "asymmetry": 0.0, "Vzz_axis": "along c", "isotope": "61Ni", "quadrupole_coupling_size_MHz": 15.5, "highest_NQR_line_MHz": 7.76}, "Ni2": {"Vzz_1e21_V_per_m2": 3.21, "asymmetry": 0.0, "Vzz_axis": "along c", "isotope": "61Ni", "quadrupole_coupling_size_MHz": 12.6, "highest_NQR_line_MHz": 6.3}, "Si": {"Vzz_1e21_V_per_m2": -0.33, "asymmetry": 0.0}}}, "ground_state": {"method": "r²SCAN", "program": "our DFT code", "energy_above_hull_meV_per_atom": 47, "magnetic_order": "none"}, "notes_on_the_results": {"notes": ["By Löwdin's projections, Ni1's d orbitals hold 8.91 electrons, and dxy + dx²−y² − (dxz + dyz)/2 − dz² is −0.08, with z along the axis of Vzz; Ni2's d orbitals hold 8.90 electrons, and dxy + dx²−y² − (dxz + dyz)/2 − dz² is +0.03, with z along the axis of Vzz. These counts move charge from anions to cations, so they compare only between sites with like neighbours, and to about 0.03 electron. A positive imbalance makes Vzz more positive, but uneven p orbitals, which aren't counted, often outweigh it.", "The gradient at Ni1 and Ni2 is less sure than the known error says. In our repeats of gradients over 0.3 × 10²¹ V/m² that passed our other checks, our DFT code's and VASP's sizes differed by over a quarter at 17 of 48 sites of Ni and 12 of 44 of Ir, against 4% of all others.", "At Si, a coarser mesh of k-points may change the gradient by up to a quarter, or by 0.04 × 10²¹ V/m² where it is small.", "The remaining notes are on the crystal's structure and ground state.", "The crystal lies 47 meV per atom above another structure of this formula, one from the Materials Project in space group Pm-3m."]}, "run_times": {"this_property": ["Our DFT code, r²SCAN single point with electric field gradients (4 atoms, 25,725 k-points): 14 s on 16 vCPUs (AMD EPYC).", "Our DFT code, r²SCAN single point with electric field gradients (4 atoms, 9,216 k-points): 25 s on 4 vCPUs (AMD EPYC).", "Our DFT code, r²SCAN single point (4 atoms, 5,488 k-points): 22 s on 4 vCPUs (AMD EPYC).", "Together these used 6.9 vCPU-minutes."]}}